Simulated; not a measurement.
{"film": "amorphous In–Ga–Zn oxide (In:Ga:Zn = 4:2:3)", "defect": "an oxygen vacancy", "method": "Plane-wave PAW DFT in VASP 6.6.1, with the potentials In_d, Ga_d_GW, Zn, O and H, at 450 eV, in a periodic amorphous cell of about 72 metal atoms, made self-consistent at the one k-point (¼, ¼, ¼). Each run begins with a rough one in PBEsol, which in a charged cell gives a BRMIX warning, as it starts from neutral atoms. Every run is a single point at a structure that r²SCAN relaxed in our DFT code, in a cell that a learned potential had quenched. A defect's structure is a minimum from a search about one site. It needn't be the lowest there, nor its charge the stable one. The cell has one defect for about 100 O, and a uniform background cancels any charge. Its O are matched to the perfect film's by the least movement, which also names any vacant site, and a distance from the defect is from the nearest of that site and its H. r²SCAN and LAK are meta-GGAs, and HSE06 is a screened hybrid. A quadrupole coupling, as NMR sees it, is C_Q = eQV_zz/h, where V_zz is the largest principal value in size of the electric field gradient at the nucleus, with the atoms at rest and no spin. η is that tensor's asymmetry, from 0 to 1, and near 1 the sign of C_Q means little. Q is 2.85783 for ²H, −25.58 for ¹⁷O, 772 for ¹¹⁵In, 107 for ⁷¹Ga and 122 for ⁶⁷Zn, in mb (Pyykkö, Mol. Phys. 116, 1328, 2018), the last good to 8%. The cores are frozen, so their polarisation is left out. The atoms described are any H, any hydroxyl's O, the nearest metal to any H on metal and, where electrons are trapped, the nearby metal or pair of metals whose spheres gain most s electrons in r²SCAN. Beside an H, those must also match the metals that hold the electrons in our DFT code. If that leaves no O or no metal, the most changed one is added, which is that within 4 Å whose 1s level the defect moves most, up or down. In, Ga and Zn count as bonded to O within 2.65, 2.35 and 2.5 Å, and to H within 2.45, 2.2 and 2.25, and H to O within 1.3.", "film's_making": "The film is modelled by 6 cubic, periodic and stoichiometric cells of 168 atoms, with no surface and no hydrogen of their own. A learned potential cooled each from a melt, at 10 K/ps from 1,900 to 700 K, at no pressure. 2 more of this film's cells were dropped for beginning to crystallise. r²SCAN relaxed the cells to zero pressure, though a cube keeps a shear stress of about 1 GPa, and aged them: it put a vacancy (neutral, and +2) or a proton at each O, or a hydride beside each metal atom, relaxed, undid that and relaxed again, and kept any form that was over 0.04 eV lower with no O–O or metal–metal bond. A wider search can still find lower ones. A sputtered or ALD film isn't made so, and its structure may differ.", "known_errors": "Against PySCF's r²SCAN with all electrons in 11 small molecules, the gradients at In, Ga and Zn were on average 10 to 12% too small with the usual potentials, and 2 to 4% with semicore ones, which free the next s and p shells. With either they were about 4% too small at O, and 3% too large at H. In four cells of amorphous InGaZnO₄, semicore potentials raised In's by 10%, Ga's by 9% and Zn's by 4%. No value here is corrected for that. In five defects' cells with the usual potentials, a cutoff of 600 eV or four k-points moved an element's in r²SCAN by under 1% on average. No larger cell was tried, and no second code has repeated a film.", "lab_check": "Against seven measured couplings of Zn, Ga and O in crystalline oxides and hydroxides, r²SCAN's median miss was 20%, which misses our bar of 15%, LAK's 20% and HSE06's 18%. r²SCAN's were 20 to 26% too small at three Ga, 43% at the one Zn, and up to 17% too large at three O. With semicore potentials, which we tried afterwards, its median miss was 18%. We found none at In or H, or in a film.", "series": "Quadrupole couplings: oxygen vacancies in amorphous In–Ga–Zn oxide (In:Ga:Zn = 4:2:3)", "cell": {"name": "cell 6, site 136", "atoms_with_no_defect": "In32 Ga16 Zn24 O96", "side_Å": 13.03, "film's_density_g/cm³": 6.04}, "charge": "0", "metals_about_the_vacant_site_in_the_perfect_film": "InGaZn", "atoms_within_4_Å_of_the_defect_or_described_below,_by_their_numbers_in_this_cell,_xyz_in_Å": "the vacant site: 0.00 0.00 0.00; Ga 44: -1.43 0.35 0.28; In 0: 1.08 0.37 1.25; Zn 71: 0.54 -1.39 -1.75; O 115: -2.37 -0.91 -0.70; O 106: 1.18 1.48 -1.88; O 142: -1.93 2.00 -0.50; O 113: -0.16 -2.76 -0.63; O 109: 2.09 -1.62 1.41; O 140: 2.82 1.25 0.51; O 91: -2.62 0.64 1.73; In 31: -0.18 2.99 -1.17; O 79: 2.46 -1.27 -1.80; Zn 60: 0.85 -3.08 1.16; O 162: -0.03 2.16 2.63; In 19: -2.19 -2.80 0.18; O 94: -0.18 -0.96 -3.47; O 138: 1.91 0.38 3.22; In 28: 3.23 1.19 -1.59", "nuclei": [{"nucleus": "¹⁷O of atom 79", "is": "the most changed O within 4 Å", "neighbours_(and_how_many_O_each_metal_has)": "Zn at 1.92 Å (3 O), Ga at 2.10 Å (5 O), In at 2.10 Å (5 O), In at 2.58 Å (6 O)", "from_the_defect_Å": 3.3, "in_the_perfect_film": "Zn at 1.95 Å (4 O), Ga at 1.97 Å (5 O), In at 2.07 Å (5 O)", "moved_from_there_Å": 0.24, "in_the_perfect_film_in_r²SCAN": {"C_Q_MHz": 3.45, "η": 0.11}, "C_Q_MHz": {"r²SCAN": 1.69, "LAK": 1.54, "HSE06": 1.83}, "η": {"r²SCAN": 0.38, "LAK": 0.3, "HSE06": 0.44}}, {"nucleus": "¹¹⁵In of atom 0", "is": "a metal with a share of the trapped electrons", "neighbours": "O at 2.08, 2.13, 2.23 and 2.52 Å; nearest metal Ga at 2.69 Å", "from_the_defect_Å": 1.69, "in_the_perfect_film": "O at 2.04, 2.06, 2.15, 2.17 and 2.17 Å; nearest metal Ga at 2.87 Å", "moved_from_there_Å": 0.38, "s_electrons_gained_in_r²SCAN": 0.11, "in_the_perfect_film_in_r²SCAN": {"C_Q_MHz": -122, "η": 0.37}, "C_Q_MHz": {"r²SCAN": -351, "LAK": -362, "HSE06": -375}, "η": {"r²SCAN": 0.39, "LAK": 0.38, "HSE06": 0.39}}, {"nucleus": "⁷¹Ga of atom 44", "is": "a metal with a share of the trapped electrons", "neighbours": "O at 1.86, 1.89 and 1.90 Å; nearest metal In at 2.69 Å", "from_the_defect_Å": 1.5, "in_the_perfect_film": "O at 1.80, 1.82, 1.86 and 1.86 Å; nearest metal Zn at 2.78 Å", "moved_from_there_Å": 0.39, "s_electrons_gained_in_r²SCAN": 0.07, "in_the_perfect_film_in_r²SCAN": {"C_Q_MHz": 15.1, "η": 0.21}, "C_Q_MHz": {"r²SCAN": 12.3, "LAK": -13.7, "HSE06": 12.8}, "η": {"r²SCAN": 0.98, "LAK": 0.91, "HSE06": 0.98}}], "other_atoms_within_4_Å": {"columns": "the atom (and its neighbours), its distance from the defect in Å, C_Q in MHz in the perfect film in r²SCAN, the same here in r²SCAN, LAK and HSE06, and η here in r²SCAN", "rows": ["Zn 71 (3 O, was 4 O) 2.30 10.7 48.4 49.4 48.7 0.11", "O 115 (In2Ga) 2.63 4.62 4.77 4.46 5.01 0.35", "O 106 (In3) 2.66 6.24 4.58 4.28 4.82 0.64", "O 142 (In2GaZn) 2.82 1.63 2.20 2.04 2.35 0.63", "O 113 (InZn3) 2.83 -1.74 -1.69 -1.62 -1.74 0.65", "O 109 (In3Zn) 3.00 1.04 1.05 1.06 1.08 0.48", "O 140 (In2Zn) 3.13 4.67 4.77 4.39 5.03 0.61", "O 91 (InGaZn2) 3.20 2.51 2.25 2.05 2.40 0.52", "In 31 (5 O) 3.21 -126 137 133 144 0.91", "Zn 60 (4 O) 3.40 -21.0 -21.8 -22.1 -22.6 0.85", "O 162 (In2Ga2, was In2Ga) 3.41 4.15 2.32 2.29 2.38 0.61", "In 19 (5 O) 3.55 168 190 187 200 0.80", "O 94 (In2Zn2) 3.60 2.27 2.50 2.28 2.65 0.30", "O 138 (In2Ga) 3.76 -3.62 4.16 3.76 4.48 0.81", "In 28 (6 O, was 5 O) 3.79 206 186 185 197 0.84"]}, "run_times": ["r²SCAN ground state, with core levels and field gradients, in VASP, 2 runs (167 to 168 atoms): 496 to 620 s each on 16 vCPUs (AMD EPYC).", "LAK ground state, with core levels and field gradients, in VASP (167 atoms): 686 s on 16 vCPUs (Intel Xeon).", "HSE06 ground state, with core levels and field gradients, in VASP (167 atoms): 2,875 s on 16 vCPUs (Intel Xeon)."]}